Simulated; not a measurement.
{"formula": "La2Pt4Sn3Ge", "space_group": "P-4m2", "property": "relaxed structure and formation energy", "method": {"name": "r²SCAN", "program": "our DFT code", "known_error": "On alloys and other crystals with few anions or none in our tests, it missed measured formation enthalpies by 0.05 eV per atom and volumes by 1.5% on average. Its competing phases and elements may have used any of our builds. Put on one zero, their energies agreed within 0.13 meV per atom in nine of ten, but about one magnetic run in fifty ended in another state."}, "notes": ["A learned potential took the relaxation's first steps, and DFT finished it. No distortion of lower symmetry was looked for, except any that an order of spins or orbitals brings, so the crystal may be unstable against one.", "The values with spin–orbit coupling rest on a further run, with no atom moved. All the others leave it out. In our tests on six compounds, our DFT code and VASP differed by 0.01 eV per atom on average in the coupling's effect on the formation energy.", "The hull is built from a list of measured and predicted phases of these elements, in the same method. Most of those were relaxed by a learned potential and then loosely by DFT, which in a few left the potential's cell as it was.", "In our tests the cohesive energies of 22 transition metals missed by 0.4 eV per atom on average, and a compound carries its elements' errors in proportion.", "The states at the Fermi level are averaged over about 0.1 eV.", "A label such as Pt1 counts that element's sites, in the structure's order.", "The formation energy is relative to double hcp La, fcc Pt, grey Sn and diamond Ge.", "Our list of phases has no other structure of this formula, so none was compared.", "r²SCAN puts grey tin, the reference for Sn, about 0.1 eV per atom too far below white tin, the metal (against the real difference in Mehl et al., arXiv:2010.07168). So a metal's formation energy can be about 0.1 eV too high for each Sn atom, as our fit to measured intermetallics also finds, with a wide scatter. That changes its energy above the hull only where elemental Sn is a competing phase."], "structure": {"cell": {"a": 4.609, "c": 10.371}, "sites": [["La", "2g", 0, 0.5, 0.2536], ["Pt", "1a", 0, 0, 0], ["Pt", "1b", 0.5, 0.5, 0], ["Pt", "2g", 0, 0.5, 0.6174], ["Sn", "1c", 0.5, 0.5, 0.5], ["Sn", "2g", 0, 0.5, 0.8704], ["Ge", "1d", 0, 0, 0.5]], "relaxed_in": "r²SCAN", "before_relaxation": {"source": "a calculated one from the Alexandria database", "space_group": "P-4m2", "cell": {"a": 4.633, "c": 10.451}, "sites": [["La", "2g", 0, 0.5, 0.251], ["Pt", "1a", 0, 0, 0], ["Pt", "1b", 0.5, 0.5, 0], ["Pt", "2g", 0, 0.5, 0.619], ["Sn", "1c", 0.5, 0.5, 0.5], ["Sn", "2g", 0, 0.5, 0.8701], ["Ge", "1d", 0, 0, 0.5]]}}, "values": {"formation_energy_eV_per_atom": -0.962, "energy_above_hull_meV_per_atom": 42, "cohesive_energy_eV_per_atom": 5.39, "band_gap_eV": 0.0, "states_at_fermi_level_per_eV_per_atom": 0.53, "unenhanced_sommerfeld_coefficient_mJ_per_K2_per_mol_of_atoms": 1.25, "density_g_per_cm3": 11.21, "volume_Å3_per_atom": 22.03, "magnetic_order": "none", "formation_energy_with_spin_orbit_eV_per_atom": -0.939, "band_gap_with_spin_orbit_eV": 0.0, "states_at_fermi_level_with_spin_orbit_per_eV_per_atom": 0.51, "dimensions_of_bonding": 3, "is_polar": false, "nearest_neighbours_Å": {"Pt–Ge": 2.61, "Pt–Sn": 2.61, "La–Sn": 3.44}, "neighbours": {"La": "6 Sn (2 at 3.44 and 4 at 3.50 Å), 2 Ge at 3.44 Å and 8 Pt (4 at 3.50 and 4 at 3.52 Å) [1 more Sn at 3.97 Å]", "Pt1 and Pt2": "4 Sn at 2.67 Å, 4 Pt at 3.26 Å and 4 La at 3.50 Å", "Pt3": "3 Sn (2 at 2.61 and 1 at 2.62 Å), 2 Ge at 2.61 Å and 4 La at 3.52 Å", "Sn1": "4 Pt at 2.61 Å, 4 Ge at 3.26 Å and 4 La at 3.44 Å", "Sn2": "5 Pt (1 at 2.62 and 4 at 2.67 Å) and 4 La at 3.50 Å [1 more La at 3.97 Å]", "Ge": "4 Pt at 2.61 Å, 4 Sn at 3.26 Å and 4 La at 3.44 Å"}, "lowest_mixture_of_other_formulas": [{"formula": "LaPt2Sn2", "space_group": "P2_1/c", "share_of_atoms": 0.75, "formation_energy_eV_per_atom": -0.991, "structure_is_by_analogy": true}, {"formula": "LaPt2Ge2", "space_group": "P2_1/c", "share_of_atoms": 0.25, "formation_energy_eV_per_atom": -1.045, "structure_is_from": "the Materials Project"}], "energy_above_that_mixture_meV_per_atom": 42}, "notes_on_the_results": {"notes": ["No lower state came from starting with parallel or opposed spins."]}, "run_times": {"relaxation_and_ground_state": ["The learned potential PET-MAD, first guess at the structure, which DFT may not use (10 atoms): 17 s on 4 vCPUs (AMD EPYC).", "Our DFT code, r²SCAN single point, 9 runs: from 13 s (10 atoms, 144 k-points, light settings) to 72 s (20 atoms, 72 k-points, spin-polarised, light settings) on 4 vCPUs (AMD EPYC), summing to 5.1 min.", "Our DFT code, r²SCAN single point, 2 runs (20 atoms, 72 k-points, spin-polarised, light settings): 21 to 24 s each on 16 vCPUs (AMD EPYC).", "Our DFT code, r²SCAN relaxation, 2 runs (10 atoms): 13 s (192 k-points, 5 steps) and 17 s (384 k-points, 4 steps) on 16 vCPUs (AMD EPYC).", "Our DFT code, r²SCAN single point with band energies (10 atoms, 196 k-points, bands at 121 k-points): 16 s on 16 vCPUs (AMD EPYC).", "Our DFT code, r²SCAN single point with density of states (10 atoms, 147 k-points, 1,176-point k-mesh for the density of states): 17 s on 16 vCPUs (AMD EPYC).", "Our DFT code, r²SCAN+SOC single point with density of states (10 atoms, 147 k-points, 1,176-point k-mesh for the density of states): 45 s on 16 vCPUs (AMD EPYC).", "Together these used 62 vCPU-minutes."]}}